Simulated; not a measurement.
{"formula": "Cr2CoNi9", "space_group": "P4/mmm", "property": "Bader charges", "method": {"name": "r²SCAN, with Bader's analysis of the density", "program": "our DFT code", "known_error": "In our tests on over 100 crystals, our DFT code's and VASP's mean charges of an element differed by 0.01 e in the median, and by about 0.3 e at most, in perchlorates, where our DFT code's match a calculation with all the electrons."}, "notes": ["Sites are numbered by element in the order of the structure's list, and are given only where an element's atoms differ by 0.05 e or more.", "A Bader charge is not an oxidation state: in a salt it's usually smaller, and in an alloy it also counts how the atoms share the space.", "Our own script averages the atoms' charges, and gives any maximum of the density on a bond between two like atoms of a non-metal or metalloid to those atoms.", "Electrons between the atoms, as in an electride, count as an atom's unless the density has a maximum there.", "The remaining notes are on the crystal's structure and ground state.", "r²SCAN puts the magnetic metals Cr, Fe and Co too low in energy beside many of their compounds, so one that has been made can seem unstable, most of all where that element is among its competing phases.", "r²SCAN can give a metal moments that are too large, or that the real one lacks, and can choose the wrong order."], "structure": {"cell": {"a": 3.524, "c": 10.582}, "sites": [["Cr", "2g", 0, 0, 0.3338], ["Co", "1a", 0, 0, 0], ["Ni", "1c", 0.5, 0.5, 0], ["Ni", "2e", 0, 0.5, 0.5], ["Ni", "2h", 0.5, 0.5, 0.3308], ["Ni", "4i", 0, 0.5, 0.1617]], "relaxed_in": "r²SCAN", "starting_structure": "a calculated one from the Alexandria database"}, "values": {"mean_charges_e": {"Cr": 0.83, "Co": 0.25, "Ni": -0.21}, "charges_of_unlike_sites_e": {"Ni1": -0.08, "Ni2": -0.28, "Ni3": -0.28, "Ni4": -0.18}, "mean_basin_volumes_Å3": {"Cr": 9.8, "Co": 10.3, "Ni": 11.3}}, "ground_state": {"method": "r²SCAN", "program": "our DFT code", "energy_above_hull_meV_per_atom": 32, "magnetic_order": "ferromagnetic"}, "repeats": [{"of": "Bader's analysis", "report": ["The program critic2 divided VASP's r²SCAN density of our DFT code's structure among the atoms by Bader's method.", "Bader charges, in e, as each element's mean: Cr +0.81, Co +0.23 and Ni −0.21.", "Where an element's atoms differ, their charges by site are: Ni1 −0.06, Ni2 −0.27, Ni3 −0.28 and Ni4 −0.17."]}], "run_times": {"this_property": ["Our DFT code, r²SCAN single point with Bader charges (12 atoms, 726 k-points, spin-polarised): 49 s on 16 vCPUs (AMD EPYC)."]}}